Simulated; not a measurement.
{"formula": "CrSi2", "space_group": "P6_222", "property": "formation and cohesive energy", "units": {"formation energy": "eV per atom", "cohesive energy": "eV per atom"}, "notes": ["The measured volume is a single paper's, mostly at room temperature, and other papers' can differ from it by 1 or 2%.", "These energies are for 0 K, without zero-point motion, and without spin–orbit coupling unless their method names it.", "The starting structure is a measured one from the Crystallography Open Database, with 9 atoms in the primitive cell.", "A method without structure_from relaxed the crystal itself. Its time sums all of its runs on this crystal, with any search of magnetic orders. A method with structure_from starts from that ground state, whose runs its time leaves out, and so does one with relaxed_again_from, which then relaxes the crystal by its own method. Runs on elements and free atoms, which many crystals share, are mostly left out too. Machines differ, so like runs' times can differ severalfold. K-points are counted before symmetry."], "calculated": {"learned potentials": [{"method": "MACE-MPA-0 (a learned potential that was trained on PBE), at its own relaxed structure and not DFT's", "program": "UPET 0.3.1; MACE 0.3.16; ASE 3.30", "values": {"formation energy": -0.316}, "vCPU_hours": 0.28, "longest_run": "The learned potentials MACE-MPA-0, PET-MAD, PET-OMat and PET-OMATPES, relaxation in each (22 atoms): 37 s on 4 vCPUs (AMD EPYC)", "time_is_shared_with": ["PET-OMATPES", "PET-OMat"]}, {"method": "PET-OMat (a learned potential that was trained on PBE), at its own relaxed structure and not DFT's", "program": "UPET 0.3.1; MACE 0.3.16; ASE 3.30", "values": {"formation energy": -0.336}, "vCPU_hours": 0.28, "longest_run": "The learned potentials MACE-MPA-0, PET-MAD, PET-OMat and PET-OMATPES, relaxation in each (22 atoms): 37 s on 4 vCPUs (AMD EPYC)", "time_is_shared_with": ["PET-OMATPES", "MACE-MPA-0"]}, {"method": "PET-OMATPES (a learned potential that was trained on r²SCAN), at its own relaxed structure and not DFT's", "program": "UPET 0.3.1; MACE 0.3.16; ASE 3.30", "notes": ["In our tests against r²SCAN, PET-OMATPES's formation energies were typically 0.2 eV too low for each Cr (with a scatter of 0.15)."], "values": {"formation energy": -0.311}, "vCPU_hours": 0.28, "longest_run": "The learned potentials MACE-MPA-0, PET-MAD, PET-OMat and PET-OMATPES, relaxation in each (22 atoms): 37 s on 4 vCPUs (AMD EPYC)", "time_is_shared_with": ["PET-OMat", "MACE-MPA-0"]}], "the local density approximation": [{"method": "LDA", "program": "our DFT code", "notes": ["Its PAW files were made for PBE, and in tests two programs' LDA formation energies typically differed by 0.01 eV per atom, and by 0.02 in oxides."], "values": {"formation energy": -0.458}, "volume_above_measured_percent": -5.1, "vCPU_hours": 0.25, "longest_run": "Our DFT code, LDA single point (18 atoms, 256 k-points, spin-polarised, light settings): 19 s on 16 vCPUs (AMD EPYC)"}], "GGAs": [{"method": "AM05", "program": "VASP 6.6.1", "values": {"formation energy": -0.533}, "volume_above_measured_percent": -3.6}, {"method": "BLYP", "program": "our DFT code", "values": {"formation energy": 0.031}, "volume_above_measured_percent": 4.1, "vCPU_hours": 0.38, "longest_run": "Our DFT code, BLYP single point (18 atoms, 192 k-points, spin-polarised, light settings): 32 s on 16 vCPUs (Intel Xeon)"}, {"method": "PBE", "program": "VASP 6.6.1", "values": {"formation energy": -0.354}, "volume_above_measured_percent": -0.5}, {"method": "PBE", "program": "our DFT code", "values": {"formation energy": -0.355}, "volume_above_measured_percent": -0.5, "vCPU_hours": 0.049, "longest_run": "Our DFT code, PBE single point with band energies (9 atoms, 245 k-points, bands at 111 k-points): 13 s on 4 vCPUs (AMD EPYC)"}, {"method": "PBEsol", "program": "our DFT code", "values": {"formation energy": -0.467}, "volume_above_measured_percent": -3.1, "vCPU_hours": 0.047, "longest_run": "Our DFT code, PBEsol single point with band energies (9 atoms, 245 k-points, bands at 111 k-points): 10 s on 4 vCPUs (AMD EPYC)"}, {"method": "PBEsol", "program": "VASP 6.6.1", "values": {"formation energy": -0.467}, "volume_above_measured_percent": -2.9}, {"method": "revPBE", "program": "our DFT code", "values": {"formation energy": -0.326}, "volume_above_measured_percent": 0.7, "vCPU_hours": 0.048, "longest_run": "Our DFT code, revPBE single point with band energies (9 atoms, 245 k-points, bands at 111 k-points): 11 s on 4 vCPUs (AMD EPYC)"}, {"method": "RPBE", "program": "our DFT code", "values": {"formation energy": -0.314}, "volume_above_measured_percent": 1.1, "vCPU_hours": 0.049, "longest_run": "Our DFT code, RPBE single point with band energies (9 atoms, 245 k-points, bands at 111 k-points): 10 s on 4 vCPUs (AMD EPYC)"}], "GGAs with dispersion forces": [{"method": "BEEF-vdW", "program": "VASP 6.6.1", "values": {"formation energy": -0.338}, "volume_above_measured_percent": -1.2}, {"method": "optB86b-vdW", "program": "VASP 6.6.1", "values": {"formation energy": -0.331}, "volume_above_measured_percent": -1.1}, {"method": "optB88-vdW", "program": "VASP 6.6.1", "values": {"formation energy": -0.188}, "volume_above_measured_percent": 0.5}, {"method": "PBE+D3", "program": "our DFT code", "values": {"formation energy": -0.502}, "volume_above_measured_percent": -4.1, "vCPU_hours": 0.046, "longest_run": "Our DFT code, PBE+D3 single point with band energies (9 atoms, 245 k-points, bands at 111 k-points): 10 s on 4 vCPUs (AMD EPYC)"}, {"method": "rev-vdW-DF2", "program": "VASP 6.6.1", "values": {"formation energy": -0.326}, "volume_above_measured_percent": -1.0}, {"method": "revPBE+D3", "program": "our DFT code", "values": {"formation energy": -0.619}, "volume_above_measured_percent": -6.2, "vCPU_hours": 0.056, "longest_run": "Our DFT code, revPBE+D3 single point with band energies (9 atoms, 245 k-points, bands at 124 k-points): 13 s on 4 vCPUs (AMD EPYC)"}, {"method": "rVV10", "program": "VASP 6.6.1", "values": {"formation energy": -0.216}, "volume_above_measured_percent": 0.2}, {"method": "vdW-DF-cx", "program": "VASP 6.6.1", "values": {"formation energy": -0.4}, "volume_above_measured_percent": -1.9}, {"method": "vdW-DF2", "program": "VASP 6.6.1", "values": {"formation energy": 0.111}, "volume_above_measured_percent": 4.7}, {"method": "vdW-DF3-opt2", "program": "VASP 6.6.1", "values": {"formation energy": -0.337}, "volume_above_measured_percent": -1.3}, {"method": "BEEF-vdW, with its ensemble's spread", "program": "VASP 6.6.1", "relaxed_again_from": "r²SCAN", "uncertainty_of_the_calculation": {"formation energy": 0.3}, "values": {"formation energy": -0.338}}], "meta-GGAs": [{"method": "LAK", "program": "VASP 6.6.1", "values": {"formation energy": -0.08}, "volume_above_measured_percent": -1.9}, {"method": "MS2", "program": "VASP 6.6.1", "values": {"formation energy": -0.168}, "volume_above_measured_percent": -2.8}, {"method": "OFR2", "program": "VASP 6.6.1", "notes": ["In our tests this functional took one or more elements, which it isn't run on, to energies that seem too low by over 0.1 eV per atom. A compound could do the same."], "values": {"formation energy": -0.287}, "volume_above_measured_percent": -3.1}, {"method": "revTPSS", "program": "VASP 6.6.1", "notes": ["In our tests this functional took one or more elements, which it isn't run on, to energies that seem too low by over 0.1 eV per atom. A compound could do the same."], "values": {"formation energy": -0.515}, "volume_above_measured_percent": -3.3}, {"method": "r²SCAN", "program": "our DFT code", "values": {"formation energy": -0.246, "cohesive energy": 4.52}, "volume_above_measured_percent": -3.1, "vCPU_hours": 0.057, "longest_run": "Our DFT code, r²SCAN single point with band energies (9 atoms, 245 k-points, bands at 111 k-points): 11 s on 4 vCPUs (AMD EPYC)"}, {"method": "r²SCAN", "program": "VASP 6.6.1", "values": {"formation energy": -0.239, "cohesive energy": 4.51}, "volume_above_measured_percent": -3.1}, {"method": "r²SCAN", "program": "ABINIT 10.8.3", "values": {"formation energy": -0.249}, "volume_above_measured_percent": -3.3}, {"method": "r²SCAN+D3", "program": "our DFT code", "values": {"formation energy": -0.327}, "volume_above_measured_percent": -4.7, "vCPU_hours": 0.061, "longest_run": "Our DFT code, r²SCAN+D3 single point (9 atoms, 486 k-points): 11 s on 4 vCPUs (AMD EPYC)"}, {"method": "r²SCAN+D4", "program": "our DFT code", "values": {"formation energy": -0.305}, "volume_above_measured_percent": -4.1, "vCPU_hours": 0.059, "longest_run": "Our DFT code, r²SCAN+D4 single point with band energies (9 atoms, 245 k-points, bands at 111 k-points): 13 s on 4 vCPUs (AMD EPYC)"}, {"method": "r²SCAN+rVV10", "program": "our DFT code", "values": {"formation energy": -0.28, "cohesive energy": 4.74}, "volume_above_measured_percent": -3.5, "vCPU_hours": 0.066, "longest_run": "Our DFT code, r²SCAN+rVV10 single point with band energies (9 atoms, 245 k-points, bands at 111 k-points): 13 s on 4 vCPUs (AMD EPYC)"}, {"method": "r²SCAN-L", "program": "VASP 6.6.1", "notes": ["In our tests this functional took one or more elements, which it isn't run on, to energies that seem too low by over 0.1 eV per atom. A compound could do the same."], "values": {}, "volume_above_measured_percent": -2.2}, {"method": "SCAN", "program": "VASP 6.6.1", "values": {"formation energy": -0.223}, "volume_above_measured_percent": -3.4}], "hybrid functionals": [{"method": "B3LYP", "program": "our DFT code", "values": {"formation energy": 0.203}, "volume_above_measured_percent": -0.8, "vCPU_hours": 0.99, "longest_run": "Our DFT code, B3LYP single point (9 atoms, 100 k-points, spin-polarised): 88 s on 16 vCPUs (AMD EPYC)"}, {"method": "HSE06", "program": "our DFT code", "values": {"formation energy": -0.059}, "volume_above_measured_percent": -4.3, "vCPU_hours": 1.3, "longest_run": "Our DFT code, HSE06 single point (9 atoms, 100 k-points, spin-polarised): 2.8 min on 16 vCPUs (AMD EPYC)"}, {"method": "HSE06+D3", "program": "our DFT code", "values": {"formation energy": -0.288}, "volume_above_measured_percent": -8.1, "vCPU_hours": 1.2, "longest_run": "Our DFT code, HSE06+D3 single point (9 atoms, 100 k-points, spin-polarised): 2.0 min on 16 vCPUs (Intel Xeon)"}, {"method": "HSEsol", "program": "our DFT code", "values": {"formation energy": -0.186}, "volume_above_measured_percent": -5.9, "vCPU_hours": 1.7, "longest_run": "Our DFT code, HSEsol single point (9 atoms, 100 k-points, spin-polarised): 2.3 min on 16 vCPUs (AMD EPYC)"}, {"method": "PBE0", "program": "our DFT code", "values": {"formation energy": -0.075}, "volume_above_measured_percent": -4.5, "vCPU_hours": 0.84, "longest_run": "Our DFT code, PBE0 single point (9 atoms, 100 k-points, spin-polarised): 70 s on 16 vCPUs (AMD EPYC)"}, {"method": "r²SCAN0", "program": "our DFT code", "values": {"formation energy": 0.07}, "volume_above_measured_percent": -5.9, "vCPU_hours": 1.8, "longest_run": "Our DFT code, r²SCAN0 single point (9 atoms, 100 k-points, spin-polarised): 3.4 min on 16 vCPUs (Intel Xeon)"}, {"method": "r²SCANh", "program": "our DFT code", "values": {"formation energy": -0.135}, "volume_above_measured_percent": -4.3, "vCPU_hours": 0.99, "longest_run": "Our DFT code, r²SCANh single point (9 atoms, 100 k-points, spin-polarised): 92 s on 16 vCPUs (AMD EPYC)"}], "the RPA": [{"method": "RPA", "program": "VASP 6.6.1", "structure_from": "r²SCAN", "uncertainty_of_the_calculation": {"formation energy": 0.04, "cohesive energy": 0.06}, "notes": ["The RPA's orbitals, r²SCAN's and not PBEsol's, were chosen here partly because they matched measured energies and volumes slightly better, in tests that may have included this crystal."], "values": {"formation energy": -0.27, "cohesive energy": 4.45}}], "quantum Monte Carlo and coupled clusters": [{"method": "diffusion Monte Carlo", "program": "QMCPACK 4.4.0; Quantum ESPRESSO 7.5", "structure_from": "r²SCAN", "uncertainty_of_the_calculation": {"cohesive energy": 0.08}, "notes": ["In our tests, compounds of V, Cr and Fe were bound too weakly, by up to 2.4 eV for each such atom, so the cohesive energy of CrSi₂ may be up to 0.80 eV per atom too low, beyond its error."], "values": {"cohesive energy": 4.29}}]}, "without_a_value": [{"methods": ["PBE+U in our DFT code"], "why": "Our set-up doesn't run it: PBE+U's Hubbard U and elements' energies were fitted to oxides, and don't hold in an alloy."}, {"methods": ["AFQMC on cohesion, on r²SCAN in our DFT code"], "why": "It gave no result. Our DFT code calculated the energy by auxiliary-field quantum Monte Carlo (AFQMC) for the structure that r²SCAN relaxed, in a supercell of 9 atoms at one k-point, with a basis made from PBEsol's orbitals. VASP carried it to the infinite crystal by the random-phase approximation (RPA) on Hartree–Fock orbitals. There is no value, since the walk, which has no constraint, lost its mean phase in this supercell, so that its energy may be off by more than its error. Its energies give a cohesive energy of 4.89 ± 0.19 eV per atom, which is too unsure to count as a value. On the same structure, Hartree–Fock gives −0.47 eV per atom, and with the RPA's correlation on its orbitals it gives 3.29."}]}